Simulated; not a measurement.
{"formula": "Y3Pd5", "space_group": "Cmcm", "property": "surface energy and work function", "of": {"face": "(1 1 1)", "termination": "Pd, with YPd at 0.28 Å beneath it as cut"}, "method": {"name": "r²SCAN on a slab", "program": "dft", "known_error": "In our r²SCAN tests, work functions were 0.2 eV too low on average and up to 0.7 (37 faces of 16 crystals), and five elements' mean surface energies within 21% of measurement; compounds' are untested."}, "notes": ["The surface stress is rough: in our test on one face of a metal, it went from 0.8 to 1.9 N/m with the mesh and the thickness.", "The cut breaks 21.6 Y–Pd (2.93 to 3.17 Å), 13.9 Pd–Pd (2.76 to 2.85 Å) and 3.1 Y–Y (3.67 Å) bonds per nm², for the two new faces together.", "The slab is bare and stoichiometric. A learned potential (PET-OMat) chose its cut and starting positions, from which r²SCAN relaxed it. A reconstruction may have been missed, and no other thickness was tried."], "structure": {"cell": {"a": 9.173, "b": 7.137, "c": 9.598}, "sites": [["Y", "4c", 0, 0.1212, 0.25], ["Y", "8e", 0.2975, 0, 0], ["Pd", "4c", 0, 0.5199, 0.25], ["Pd", "8f", 0, 0.1865, 0.548], ["Pd", "8g", 0.2221, 0.7806, 0.25]], "relaxed_in": "r²SCAN", "starting_structure": "a calculated one from the Open Quantum Materials Database", "slab": {"atoms": 48, "thickness_A": 14.6, "surface_cell": {"a": 5.81, "b": 11.22, "gamma": 82.7}}}, "values": {"surface_energy_J_per_m2": 1.26, "work_function_eV": 3.89, "tensile_surface_stress_averaged_over_directions_N_per_m": 1.9, "outer_atoms_move_out_from_slab_middle_A": {"Pd": -0.06}}, "ground_state": {"method": "r²SCAN", "program": "dft", "energy_above_hull_meV_per_atom": 0, "magnetic_order": "none"}, "notes_on_the_results": {"notes": ["Another cut of this face gives 1.31 J/m²."]}, "run_times": {"this_property": ["The learned potential PET-OMat, first guess at the structure, which DFT may not use (16 atoms): 15 s on 4 vCPUs (AMD EPYC).", "The learned potential PET-OMat, screening and relaxations of candidate slabs, 3 runs (at most 112 atoms): from 56 s (1 face) to 3.9 min (12 faces) on 16 vCPUs, summing to 6.1 min.", "r²SCAN relaxation in a fixed cell, 5 runs (cell with vacuum): from 70 s (32 atoms, 49 k-points, 4 steps) to 5.5 min (48 atoms, 28 k-points, 8 steps) on 16 vCPUs (Intel Xeon), summing to 13 min.", "r²SCAN single point, 4 runs: from 99 s (16 atoms, 700 k-points) to 4.7 min (16 atoms, 720 k-points) on 4 vCPUs, summing to 13 min.", "r²SCAN single point, 4 runs (cell with vacuum): from 61 s (32 atoms, 60 k-points) to 2.6 min (48 atoms, 50 k-points) on 16 vCPUs, summing to 7.4 min.", "Together these used 8.0 vCPU-hours.", "These runs were for 5 cuts of its faces together."]}}